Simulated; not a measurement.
{"subject": "GaAs with P on 3.12% of the As sites (6.9×10²⁰ cm⁻³)", "series": ["Dopants on 3.12% of the As sites of GaAs (6.9×10²⁰ cm⁻³)", "P on As in GaAs"], "host": {"name": "GaAs", "space_group": "F-43m", "conventional_vectors_ang": {"a": [5.668, 0.0, 0.0], "b": [0.0, 5.668, 0.0], "c": [0.0, 0.0, 5.668]}, "about": "Its lattice was relaxed beforehand in our DFT code, with r²SCAN.", "conduction_edge_at": "Γ", "valence_edge_at": "Γ"}, "cell": {"about": "One neutral dopant in a periodic cell with the undoped lattice, so the dopants form an ordered array, all of them substitutional, with no pairs, clusters or compensating defects. It doesn't show whether so much can be dissolved, or how much of it would be active in a real sample. In particular, one neutral dopant can't form a negative DX centre by taking another's electron.", "formula": "Ga32As31P", "nearest_dopants_apart_ang": 11.3, "vectors_ang": [[11.336, 0.0, 0.0], [0.0, 11.336, 0.0], [0.0, 0.0, 11.336]]}, "structure": {"method": "r²SCAN in VASP 6.6.1 (our patched build), on a k-mesh of 3×3×3, through Γ, with our own optimiser. PBEsol first relaxed 6 starts with no symmetry in a cell of 64 atoms: the dopant on its site, with its neighbours moved out or in, with a bond broken in either of two ways, and shaken. r²SCAN then relaxed the lowest few there, each with the symmetry that it nearly had, and the best once more with no symmetry and a bond stretched. A form with less symmetry is taken only if it's lower by about 0.03 eV. In r²SCAN, a dopant whose valence differs from the replaced atom's began with a moment, and unless one is given lost it, or was lower without it. A hybrid's own relaxation, which wasn't run, might trap a carrier that this leaves free.", "site": "As site, beside 4 Ga", "point_group": "-43m", "keeps_the_site's_symmetry": true, "dopant's_move_ang": 0.0, "bonds_ang": ["Ga 2.391", "Ga 2.391", "Ga 2.391", "Ga 2.391"], "the_replaced_atom's_bonds_ang": ["Ga 2.454", "Ga 2.454", "Ga 2.454", "Ga 2.454"], "atoms_near_the_dopant_ang": ["P 0.000 0.000 0.000", "Ga 1.381 -1.381 1.381", "Ga 1.381 1.381 -1.381", "Ga -1.381 -1.381 -1.381", "Ga -1.381 1.381 1.381", "As -0.001 2.822 2.822", "As 0.001 2.822 -2.822", "As 0.001 -2.822 2.822", "As -0.001 -2.822 -2.822", "As 2.822 -0.001 2.822", "As 2.822 0.001 -2.822", "As 2.822 2.822 -0.001", "As 2.822 -2.822 0.001", "As -2.822 0.001 2.822", "As -2.822 -0.001 -2.822", "As -2.822 2.822 0.001", "As -2.822 -2.822 -0.001"]}, "lattice_strain": {"method": "r²SCAN in VASP 6.6.1 (our patched build): the doped cell's stress, less the undoped cell's and corrected for the plane waves' cutoff and the forces left on its atoms, over the host's stiffness. This is the strain that would free the cell, to first order, averaged over the dopant's orientations. It includes the free carriers' own effect. The bands below are at the undoped lattice, and the gap's further change is the undoped host's under this strain, in r²SCAN.", "known_error": "Against measured lattices, for 17 dopants in Si, Ge, diamond, GaAs, GaSb and two oxides, the median error in the strain over the dopants' density was 0.25 Å³, or 9%, with every sign right, which passed our check. In those oxides, Nb's in SrTiO₃ was 1% too large, and Sn's in In₂O₃ 37% too small. It has no layered host.", "mean_linear_strain_percent": -0.124, "linear_strain_over_the_dopants'_density_ang3": -1.8, "gap's_further_change_eV": 0.03}, "bands": {"method": "Each method is a self-consistent run in VASP 6.6.1 (our patched build) on the structure above, with a Gaussian smearing of 0.08 eV and no spin–orbit coupling. Our own script unfolds its orbitals by projecting them on the host's Bloch states. A doped cell's band edge is where most of the weight of the host's edge state has gone, so the dopant's own states may lie in the gap beyond it. Where the dopant splits degenerate states, an edge or valley is the mean of those that fold onto one k-point of the cell. Changes are from the same cell with no dopant, and an edge's own shift is against the mean potential at the cores of the host's atoms beyond the dopant's neighbours. A share on an atom is that of the weight within all the atoms' spheres. Carriers count as free where over half of their orbital (or 35%, if that gives a whole number of them) lies on the host's few states nearest the edge, or nearly all on its nearest dozen, and the edge itself holds some. Two filled orbitals that share one such state evenly count as one. The plane waves reach 430 eV, with the PAW files As_GW, Ga_d_GW and P_GW. The array folds host states near the conduction edge onto each other, and the dopant's self-consistent potential mixes them. The scattering potential is the root-mean-square matrix element between those that first become nearly level, about 0.42 eV from the edge and 0.96 Å⁻¹ apart, times the cell's volume. Where a second band is nearly level at the same wavevector, the mean includes the element with it too, which may be zero by symmetry. In the Born approximation the rate of scattering between them goes as its square. It isn't a mobility, and says nothing of scattering between other states. It's left out where the dopant mixes them strongly with further levels.", "known_error": "For 11 isovalent dopants in tetrahedral hosts and In₂O₃, HSE06's change of gap, with the lattice free, always had the measured sign, and a median error of 0.02 eV, or 18% (15 to 34% in the meta-GGAs). It missed our check on the differences between one host's dopants. In our tests on F in ZnO and Al in Si, a cutoff of 620 eV with finer grids moved the meta-GGAs' change of gap, Fermi level and mass by at most 1%. For Al in 54 atoms of Si, a finer k-mesh moved HSE06's by 3%, 1% and under 1%. The array's shape matters. For 147 dopants in two shapes of cell, scaled to one concentration, r²SCAN's change of gap differed by a median of 0.012 eV (28% of it), and for one in ten by over 0.04 eV, or more than its own size. ", "HSE06, a screened hybrid": {"k_mesh": "2×2×2, shifted off Γ", "spin": "It was run without spin.", "outcome": "It gives no free carriers.", "undoped_gap_eV": 1.304, "gap_change_eV": 0.01, "conduction_edge": {"shift_eV": -0.004, "weight_kept_percent": 100, "on_the_dopant_percent": 1.8}, "valence_edge": {"shift_eV": -0.014, "weight_kept_percent": 100, "on_the_dopant_percent": 1.9}, "gap_between_the_cell's_filled_and_empty_bands_at_the_k_points_run_eV": 1.313, "next_valleys": [{"band": "conduction", "at": "L", "from_the_edge_when_undoped_eV": 0.411, "change_eV": -0.002}], "conduction_band_at_the_level_that_one_electron_for_each_dopant_would_reach": {"slope_over_the_undoped_band's": 0.99, "at_each_pair_of_k_points": [0.99, 0.99, 0.99, 0.99], "with_only_the_seven_nearest_put_down_to_the_array": 0.99, "with_the_array's_own_slowing": 0.99, "weight_kept_percent": 100, "on_the_dopant_percent": 1.6, "mostly_in_its_shell": "s", "on_the_replaced_atom_when_undoped_percent": 1.3}, "scattering_potential_for_electrons_eV_ang3": 12.0}, "r²SCAN, a meta-GGA": {"k_mesh": "6×6×6, shifted off Γ", "spin": "It was run without spin.", "outcome": "It gives no free carriers.", "gap_change_eV": 0.01, "conduction_edge": {"shift_eV": -0.003, "weight_kept_percent": 100, "on_the_dopant_percent": 1.8}, "valence_edge": {"shift_eV": -0.013, "weight_kept_percent": 100, "on_the_dopant_percent": 1.9}, "gap_between_the_cell's_filled_and_empty_bands_at_the_k_points_run_eV": 0.937, "next_valleys": [{"band": "conduction", "at": "L", "from_the_edge_when_undoped_eV": 0.409, "change_eV": -0.004}], "conduction_band_at_the_level_that_one_electron_for_each_dopant_would_reach": {"slope_over_the_undoped_band's": 0.99, "at_each_pair_of_k_points": [0.99, 0.99, 0.99, 0.99], "with_only_the_seven_nearest_put_down_to_the_array": 0.99, "with_the_array's_own_slowing": 0.99, "weight_kept_percent": 100, "on_the_dopant_percent": 1.6, "mostly_in_its_shell": "s", "on_the_replaced_atom_when_undoped_percent": 1.2}, "scattering_potential_for_electrons_eV_ang3": 12.0}, "TASK, a meta-GGA made for band gaps": {"k_mesh": "6×6×6, shifted off Γ", "spin": "It was run without spin.", "outcome": "It gives no free carriers.", "gap_change_eV": 0.007, "conduction_edge": {"shift_eV": -0.007, "weight_kept_percent": 100, "on_the_dopant_percent": 1.7}, "valence_edge": {"shift_eV": -0.014, "weight_kept_percent": 100, "on_the_dopant_percent": 1.9}, "gap_between_the_cell's_filled_and_empty_bands_at_the_k_points_run_eV": 1.556, "next_valleys": [{"band": "conduction", "at": "L", "from_the_edge_when_undoped_eV": 0.337, "change_eV": -0.007}], "conduction_band_at_the_level_that_one_electron_for_each_dopant_would_reach": {"slope_over_the_undoped_band's": 0.99, "at_each_pair_of_k_points": [0.99, 0.99, 0.99, 0.99], "with_only_the_seven_nearest_put_down_to_the_array": 0.99, "with_the_array's_own_slowing": 0.99, "weight_kept_percent": 99, "on_the_dopant_percent": 1.7, "mostly_in_its_shell": "s", "on_the_replaced_atom_when_undoped_percent": 1.2}, "scattering_potential_for_electrons_eV_ang3": 10.0}, "LAK, a meta-GGA made for gaps and bonding": {"k_mesh": "6×6×6, shifted off Γ", "spin": "It was run without spin.", "outcome": "It gives no free carriers.", "gap_change_eV": 0.01, "conduction_edge": {"shift_eV": -0.004, "weight_kept_percent": 100, "on_the_dopant_percent": 1.8}, "valence_edge": {"shift_eV": -0.014, "weight_kept_percent": 100, "on_the_dopant_percent": 1.8}, "gap_between_the_cell's_filled_and_empty_bands_at_the_k_points_run_eV": 1.424, "next_valleys": [{"band": "conduction", "at": "L", "from_the_edge_when_undoped_eV": 0.269, "change_eV": -0.002}], "conduction_band_at_the_level_that_one_electron_for_each_dopant_would_reach": {"slope_over_the_undoped_band's": 0.99, "at_each_pair_of_k_points": [0.99, 0.99, 0.99, 0.99], "with_only_the_seven_nearest_put_down_to_the_array": 0.99, "with_the_array's_own_slowing": 0.99, "weight_kept_percent": 100, "on_the_dopant_percent": 1.6, "mostly_in_its_shell": "s", "on_the_replaced_atom_when_undoped_percent": 1.2}, "scattering_potential_for_electrons_eV_ang3": 12.0}, "agreement": "The methods agree on the number of free carriers. At the undoped lattice the gap changes by no more than 0.01 eV in HSE06, TASK and LAK, and widens in r²SCAN."}, "run_times": ["PBEsol relaxation of a doped cell in VASP, 6 runs (64 atoms): 225 to 380 s each on 8 vCPUs (AMD EPYC, Intel Xeon).", "r²SCAN relaxation of a doped cell in VASP, 2 runs (64 atoms): 317 to 5,646 s each on 32 vCPUs (AMD EPYC, Intel Xeon).", "r²SCAN stress of the doped cell in VASP (64 atoms): 1,139 s on 32 vCPUs (AMD EPYC).", "r²SCAN stress of the undoped cell in VASP (64 atoms): 769 s on 32 vCPUs (AMD EPYC).", "r²SCAN bands of the doped cell in VASP (64 atoms): 1,400 s on 32 vCPUs (AMD EPYC).", "r²SCAN bands of the undoped cell in VASP (64 atoms): 1,124 s on 32 vCPUs (AMD EPYC).", "TASK bands of the doped cell in VASP (64 atoms): 2,609 s on 32 vCPUs (Intel Xeon).", "TASK bands of the undoped cell in VASP (64 atoms): 997 s on 32 vCPUs (AMD EPYC).", "LAK bands of the doped cell in VASP (64 atoms): 955 s on 32 vCPUs (AMD EPYC).", "LAK bands of the undoped cell in VASP (64 atoms): 998 s on 32 vCPUs (AMD EPYC).", "HSE06 bands of the doped cell in VASP (64 atoms): 4,029 s on 32 vCPUs (AMD EPYC).", "HSE06 bands of the undoped cell in VASP (64 atoms): 5,250 s on 32 vCPUs (Intel Xeon)."]}